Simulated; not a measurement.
{"formula": "CaSc4In5", "space_group": "P4/mmm", "property": "magnetic ground state among collinear orders", "method": {"name": "r²SCAN", "program": "dft", "known_error": "On metals with no moment on V to Ni or in an f shell in our tests, it told rightly whether a magnet has a net moment or is an antiferromagnet in 4 of 7, gave moments to 7 of 18 that have no magnetic order, and made weak magnets' moments several times too large. Its competing phases and elements may have used any of our builds. Put on one zero, their energies agreed within 0.13 meV per atom in nine of ten, but about one magnetic run in fifty ended in another state."}, "notes": ["The moments are spins alone, and a site's is that within a sphere whose radius is about 0.4 of its atom's shortest bond.", "A label such as Sc1 counts that element's sites, in the structure's order.", "The polarisation is averaged over about 0.1 eV."], "caution": "Some of these results are doubtful; see the notes after them.", "structure": {"cell": {"a": 3.592, "c": 18.159}, "sites": [["Ca", "1a", 0, 0, 0], ["Sc", "2g", 0, 0, 0.2121], ["Sc", "2g", 0, 0, 0.4044], ["In", "1d", 0.5, 0.5, 0.5], ["In", "2h", 0.5, 0.5, 0.1163], ["In", "2h", 0.5, 0.5, 0.3088]], "relaxed_in": "r²SCAN", "starting_structure": "a calculated one from the Alexandria database"}, "values": {"magnetic_order": "ferromagnetic", "kind_of_order_is_decided_in_this_method": false, "net_moment_μB_per_formula_unit": 0.65, "magnetisation_T": 0.032, "site_moments_μB": {"Sc1": 0.12, "Sc2": 0.12}, "spin_polarisation_at_fermi_level_percent": 13, "list_of_orders": [{"order": "parallel spins", "energy_meV_per_magnetic_atom": -1.0}, {"order": "no moments", "energy_meV_per_magnetic_atom": 0}]}, "ground_state": {"method": "r²SCAN", "program": "dft", "energy_above_hull_meV_per_atom": 45}, "notes_on_the_results": {"notes": ["By their coarse meshes of k-points, the list's energies can be several meV off.", "The magnetic order is undecided, since the lowest states are too close to rank with confidence. One of them has no moments, and the values are for another. DFT often gives a metal weak moments that the real one lacks, so this one's may not be real.", "This is the lowest state found from eight collinear starts. The list's distances and energies, per Sc, are from rougher runs with fewer k-points, on the structure relaxed from parallel spins. With the full k-points, and relaxed only where that promised a gain, the best other state lies 1.3 meV per Sc higher."]}}